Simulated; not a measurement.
{"formula": "Ba3Pd3Cu", "space_group": "C2/m", "property": "relaxed structure and formation energy", "method": {"name": "r²SCAN", "program": "dft", "known_error": "On alloys and other crystals with few anions or none in our tests, it missed measured formation enthalpies by 0.05 eV per atom and volumes by 1.5% on average. Its competing phases and elements may have used any of our builds. Put on one zero, their energies agreed within 0.13 meV per atom in nine of ten, but about one magnetic run in fifty ended in another state."}, "notes": ["A learned potential took the relaxation's first steps, and DFT finished it. No distortion of lower symmetry was looked for, except any that an order of spins or orbitals brings, so the crystal may be unstable against one.", "The hull is built from a list of measured and predicted phases of these elements, in the same method. Most of those were relaxed by a learned potential and then loosely by DFT, which in a few left the potential's cell as it was.", "In our tests the cohesive energies of 22 transition metals missed by 0.4 eV per atom on average, and a compound carries its elements' errors in proportion.", "The states at the Fermi level are averaged over about 0.1 eV.", "A label such as Ba1 counts that element's sites, in the structure's order.", "The formation energy is relative to bcc Ba, fcc Pd (ferromagnetic in r²SCAN, unlike the real metal; the moments lower that metal by about 10 meV per Pd atom) and fcc Cu.", "Our list of phases has no other structure of this formula, so none was compared."], "structure": {"cell": {"a": 11.801, "b": 4.446, "c": 15.925, "beta": 109.67}, "sites": [["Ba", "4i", 0.0231, 0, 0.3907], ["Ba", "4i", 0.1012, 0, 0.9226], ["Ba", "4i", 0.2413, 0, 0.2328], ["Pd", "4i", 0.2969, 0, 0.4617], ["Pd", "4i", 0.3941, 0, 0.922], ["Pd", "4i", 0.4567, 0, 0.7634], ["Cu", "4i", 0.2705, 0, 0.6163]], "relaxed_in": "r²SCAN", "before_relaxation": {"source": "a calculated one from the Alexandria database", "space_group": "C2/m", "cell": {"a": 11.92, "b": 4.497, "c": 16.1, "beta": 109.46}, "sites": [["Ba", "4i", 0.0232, 0, 0.3901], ["Ba", "4i", 0.1023, 0, 0.9226], ["Ba", "4i", 0.2414, 0, 0.2329], ["Pd", "4i", 0.3005, 0, 0.4623], ["Pd", "4i", 0.3948, 0, 0.922], ["Pd", "4i", 0.4585, 0, 0.7637], ["Cu", "4i", 0.2705, 0, 0.6164]]}}, "values": {"formation_energy_eV_per_atom": -0.455, "energy_above_hull_meV_per_atom": 50, "cohesive_energy_eV_per_atom": 3.64, "band_gap_eV": 0.0, "states_at_fermi_level_per_eV_per_atom": 0.32, "unenhanced_sommerfeld_coefficient_mJ_per_K2_per_mol_of_atoms": 0.76, "density_g_per_cm3": 6.71, "volume_Å3_per_atom": 28.1, "magnetic_order": "none", "dimensions_of_bonding": 3, "is_polar": false, "nearest_neighbours_Å": {"Pd–Cu": 2.54, "Pd–Pd": 2.86, "Ba–Pd": 3.04}, "neighbours": {"Ba1": "7 Pd (5 at 3.04 to 3.41 and 2 at 3.92 Å), 4 Cu (2 at 3.33, 1 at 3.43 and 1 at 3.79 Å) and 4 Ba (1 at 3.70, 2 at 4.09 and 1 at 4.16 Å)", "Ba2": "7 Pd at 3.30 to 3.46 Å and 6 Ba (2 at 3.97, 2 at 4.19 and 2 at 4.20 Å)", "Ba3": "6 Pd at 3.24 to 3.54 Å, 2 Cu at 3.31 Å and 6 Ba at 3.97 to 4.20 Å", "Pd1": "3 Cu (2 at 2.54 and 1 at 2.58 Å), 2 Pd at 2.93 Å and 6 Ba (4 at 3.04 to 3.48 and 2 at 3.92 Å)", "Pd2": "2 Pd at 2.86 and 2.87 Å (111° apart) and 7 Ba (4 at 3.30, 2 at 3.31 and 1 at 3.46 Å)", "Pd3": "1 Cu at 2.62 Å, 1 Pd at 2.86 Å (Cu–Pd–Pd 114°) and 7 Ba at 3.24 to 3.54 Å", "Cu": "4 Pd (2 at 2.54, 1 at 2.58 and 1 at 2.62 Å) and 5 Ba (2 at 3.31, 2 at 3.33 and 1 at 3.43 Å)"}, "lowest_mixture_of_other_formulas": [{"formula": "BaPd", "space_group": "P6_3/mmc", "share_of_atoms": 0.857, "formation_energy_eV_per_atom": -0.589, "structure_is_from": "the Materials Project"}, {"formula": "Cu", "share_of_atoms": 0.143}], "energy_above_that_mixture_meV_per_atom": 50}, "notes_on_the_results": {"notes": ["No lower state came from starting with parallel spins."]}, "run_times": {"relaxation_and_ground_state": ["The learned potential PET-MAD, first guess at the structure, which DFT may not use (14 atoms): 12 s on 4 vCPUs (AMD EPYC).", "r²SCAN single point (14 atoms, 25 k-points, spin-polarised): 30 s on 4 vCPUs (Intel Xeon).", "r²SCAN single point, 4 runs (14 atoms): from 11 s (108 k-points, light settings) to 28 s (108 k-points, spin-polarised, light settings) on 16 vCPUs (Intel Xeon), summing to 79 s.", "r²SCAN relaxation (14 atoms, 120 k-points, 5 steps): 24 s on 16 vCPUs (Intel Xeon).", "r²SCAN single point with band energies (14 atoms, 120 k-points, bands at 183 k-points): 42 s on 16 vCPUs (Intel Xeon).", "Together these used 41 vCPU-minutes."]}}